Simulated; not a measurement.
{"property": "core-level binding energies and their shifts (XPS)", "surface": "hydroxylated α-Al₂O₃(0001), with 15.3 bridging OH per nm²", "species": "GaF3 (gallium trifluoride), adsorbed whole. Its Ga is bonded to 1 O of the surface. It accepts 4 hydrogen bonds.", "structure_from": "r²SCAN+rVV10 in our DFT code relaxed it, after a search with a learned potential. It's the lowest structure found in which the adsorbate stays whole, and its reactions, which may lead lower, weren't searched for. In that functional it lies at -2.69 eV from the clean slab and the free adsorbate.", "series": ["Core levels after adsorption of compounds of Ga on hydroxylated α-Al₂O₃(0001), with 15.3 bridging OH per nm², changing the ligands", "Core levels after adsorption of the compounds MF3 on hydroxylated α-Al₂O₃(0001), with 15.3 bridging OH per nm², changing the central atom M", "Core levels after adsorption of GaF3 on the metals, nitrides and oxides that meet in selective deposition, changing the surface"], "slab": "The slab was cut from the bulk crystal, with 4 Al–O₃–Al layers, of which the lowest is held. Each outer Al was replaced by three H. Its back is bare and relaxed. Here its cell has 49 Al, 84 O, 21 H, Ga and 3 F in all, on 1.37 nm², which makes 0.73 of the added species per nm².", "definition": "A binding energy is the energy that takes one electron out of that atom's core shell, with the other electrons relaxed and the nuclei held, as in the main line of an X-ray photoelectron spectrum (XPS). It counts from the clean face's vacuum level, with the substrate's own lines held where they are on the clean face, as spectra are aligned in practice. A measured spectrum counts from the sample's Fermi level, and so lies several eV lower, so it's the distances between the lines here, the substrate's included, that compare with one. A shift is this line less the other, so that a positive one is a higher binding energy. Its initial-state part is the change in the depth of the shell's Kohn–Sham level without a hole, and its final-state part is the rest, which is negative where the hole is better screened. Satellites, multiplets and vibrations are left out.", "method": "Plane-wave PAW DFT in VASP 6.6.1, in r²SCAN, HSE06 and PBEsol, all on that one structure, with a cutoff of 450 eV, real-space projectors, Gaussian smearing of 0.05 eV, the Γ point, and the Coulomb kernel cut off across the vacuum. The PAW files are Al_GW, O, H, Ga_d and F. Each energy is the difference of two self-consistent total energies, with and without the hole (ΔSCF). The hole is spherical and has no spin, and the rest of the core is frozen. The runs have no spin. The electron leaves the slab. Our own classical correction turns the thin slab, with a hole in every cell, into a thick solid with one hole. It treats the hole as a charge in a layered dielectric (after Komsa and Pasquarello, Phys. Rev. Lett. 110, 095505, 2013), whose permittivity is the slab's own answer to a field in r²SCAN. With a hole the bands' fillings are held, with few or no empty bands, so VASP's warnings of too few bands and of their order are expected. The energy is minimised until a step gains under 3 meV, or for at most 16 steps (twice, if those still gain over 30), in PBEsol from the ground state's orbitals, and then in each other functional from the last one's. That aims at the state which grows out of the ground state, though where the hole pulls an empty level down, electrons can drift into it. Charges are Bader's, from critic2, and count the hole's own. They're only a rough guide to a shift, since a hole makes its atom's basin swell, and the border between two atoms of one element moves easily. So a species' gain of Bader electrons overstates what the hole draws from the slab, most of all where its atom is bonded to the surface. A bond here is a distance within about 0.4 Å of the sum of two covalent radii.", "scale": "The calculation gives only differences, so each functional is made to match one measured line of each element, which no shift depends on: Ga 2p3/2 at 1116.4 eV from the Fermi level in gallium (as given by the X-Ray Data Booklet), with HSE06 made to match r²SCAN on GaMe3 gas instead; F 1s at 694.31 eV in HF gas (as given by Beach, 1985); O 1s at 539.9 eV in H2O gas (as given by Ozaki et al., 2016); Al 2p3/2 at 72.7 eV from the Fermi level in aluminium (as given by Preobrajenski et al., 2021), with HSE06 made to match r²SCAN on AlCl3 gas instead. ", "known_errors": "Our lab check was on OH, water and small molecules on oxides, half of them on TiO₂. r²SCAN missed 14 measured shifts between two lines of one element in one sample by 0.30 eV on average, or 11% of their mean size (HSE06 by 0.31 eV and PBEsol by 0.29 eV), and by 1.1 at most, and had the right sign in 14 of the 14 of 0.2 eV or more. It missed 4 distances between lines of unlike elements by 0.34 eV on average, or 0.16% (HSE06 by 0.26 eV and PBEsol by 0.53 eV), and by 0.5 at most. That met our own marks. It had no case like this one, with such a species on this sort of substrate, so these values' errors may be larger. The scale of Ga and Al is set in a metallic crystal, and carries over to other materials less well. On such scales r²SCAN's binding energies of gases were off from measurements by -0.1 to +0.1 eV for Sn, -1.2 to -0.3 eV for Ti, -1.1 to -0.3 eV for Cr, +0.3 to +0.4 eV for Fe and +0.2 to +0.9 eV for Co (at most 0.3%), and no other element was tested. A distance between such a line and another element's has that error too, and shifts between like compounds should be surer. On the molecules by which we chose the PAW files, r²SCAN's shifts differed on average from those of all-electron PySCF, whose whole core relaxes, by 0.04 eV for Ga (2%; 4 molecules; 0.29 eV in the final-state part alone), 0.03 eV for F (3%; 8 molecules; 0.01 eV in the final-state part alone), 0.03 eV for O (2%; 8 molecules; 0.05 eV in the final-state part alone) and 0.15 eV for Al (6%; 6 molecules; 0.09 eV in the final-state part alone). In tests on a few insulators and semiconductors, a line moved by 0.03 eV on average and 0.16 at most with the holes twice as far apart, at the same coverage (21 holes, in PBEsol); by 0.03 eV on average and 0.10 at most with a thicker slab (9 holes, in PBEsol); by 0.01 eV on average and 0.08 at most with a finer k-mesh (15 holes, in PBEsol); by 0.03 eV on average and 0.13 at most with a cutoff of 600 eV and exact projectors (9 holes, in r²SCAN). Between our thin slabs of one compound, the distance of the substrate's own lines from each other varies by up to about 0.4 eV (0.7 in SrTiO₃). No shift of a surface species from a free molecule was checked against measurements, and such a one also has the error of the face's vacuum level. The lines are for this coverage, and include the field of the species in the other cells. In three PBEsol tests outside metals, a quarter of the coverage moved a line by 0.14 to 0.37 eV, or 14 to 27% of the species' change to the vacuum level. A line also depends on its structure: bonds 0.02 Å shorter moved one molecule's Hf 4f by 0.22 eV.", "substrate": {"about": "Its own lines are of a hole on one atom near the clean slab's middle, which is only 4 Å under its outermost atoms, moved by their initial-state shifts to the mean of that element's atoms there.", "binding_energy_eV": {"Al 2p3/2": {"r²SCAN": 77.52, "HSE06": 77.42, "PBEsol": 77.28}, "O 1s": {"r²SCAN": 534.24, "HSE06": 534.16, "PBEsol": 534.34}}, "standard_deviation_of_those_atoms'_levels_in_r²SCAN_eV": {"Al": 0.13, "O": 0.04}, "electronic_permittivity_in_the_slab's_middle_in_r²SCAN": 3.1, "change_of_the_vacuum_level_from_the_clean_face's_in_r²SCAN_eV": 1.01}, "lines": [{"line": "Ga 2p3/2", "atom": "Ga1", "which_is": "Ga in GaF3, bonded to 3 F, and to O of the surface", "atoms_like_it_with_itself": 1, "bond_lengths_ang": {"F": [1.76, 1.76, 1.78], "surface O": [1.88]}, "height_over_the_clean_face's_outermost_heavy_atom_ang": 1.9, "binding_energy_eV": {"r²SCAN": 1123.11, "HSE06": 1123.25, "PBEsol": 1122.87}, "shifts": [{"from": "free GaF3's Ga bonded to 3 F", "eV": {"r²SCAN": -4.0, "HSE06": -4.03, "PBEsol": -4.03}, "initial-state_part_in_r²SCAN_eV": -2.54, "final-state_part_in_r²SCAN_eV": -1.46}], "in_r²SCAN": {"bader_charge_without_and_with_the_hole_e": [2.04, 2.49], "species'_gain_of_bader_electrons_with_the_hole": 0.24, "correction_for_the_hole's_images_already_included_eV": 2.41}}, {"line": "F 1s", "atom": "F2", "which_is": "F in GaF3, bonded to Ga", "atoms_like_it_with_itself": 3, "bond_lengths_ang": {"Ga": [1.76]}, "hydrogen_bonds": ["accepted from O, 2.20 Å from the H"], "height_over_the_clean_face's_outermost_heavy_atom_ang": 2.4, "binding_energy_eV": {"r²SCAN": 689.65, "HSE06": 689.58, "PBEsol": 689.66}, "shifts": [{"from": "free GaF3's F bonded to Ga", "eV": {"r²SCAN": -3.12, "HSE06": -3.17, "PBEsol": -3.17}, "initial-state_part_in_r²SCAN_eV": -1.98, "final-state_part_in_r²SCAN_eV": -1.14}], "in_r²SCAN": {"bader_charge_without_and_with_the_hole_e": [-0.74, 0.03], "species'_gain_of_bader_electrons_with_the_hole": 0.15, "range_of_the_like_atoms'_initial-state_shifts_from_this_one_eV": [-0.19, 0.22], "correction_for_the_hole's_images_already_included_eV": 2.5}}, {"line": "O 1s", "atom": "O3", "which_is": "surface O bonded to H and 2 Al, and to Ga of the species", "atoms_like_it_with_itself": 1, "bond_lengths_ang": {"H": [0.99], "Al": [1.91, 2.12], "species Ga": [1.88]}, "hydrogen_bonds": ["donated to O, 1.97 Å from the H", "donated to O, 2.01 Å from the H"], "height_over_the_clean_face's_outermost_heavy_atom_ang": 0.0, "binding_energy_eV": {"r²SCAN": 537.01, "HSE06": 536.97, "PBEsol": 536.96}, "shifts": [{"from": "the substrate's own line", "eV": {"r²SCAN": 2.77, "HSE06": 2.82, "PBEsol": 2.62}, "initial-state_part_in_r²SCAN_eV": 2.31, "final-state_part_in_r²SCAN_eV": 0.46}], "in_r²SCAN": {"bader_charge_without_and_with_the_hole_e": [-1.45, -0.92], "correction_for_the_hole's_images_already_included_eV": 2.21}}], "agreement_of_the_functionals": {"shifts_whose_sign_they_agree_on": 3, "shifts_whose_sign_they_disagree_on": 0, "their_mean_span": "0.09 eV, or 3% of the shifts' mean size"}, "clean_face's_top_atoms'_binding_energies_in_r²SCAN_eV": ["O bonded to H and 2 Al, 0.0 Å deep: 535.89", "O bonded to 4 Al, 2.2 Å deep: 534.48"], "structure": {"about": "In Å, with z along the outward normal. The atoms with lines are numbered, and the rest of the species and the slab's nearest atoms follow.", "cell_ang": [[12.576, 0.0, 0.0], [-6.288, 10.891, 0.0], [0.0, 0.0, 20.0]], "atoms": ["Ga1 0.00 0.00 0.00", "F2 0.48 -1.62 0.51", "O3 0.06 0.02 -1.88", "F -1.66 0.45 0.43", "F 1.12 1.26 0.51", "H 0.81 0.65 -2.07", "H -2.53 -0.13 -1.07", "Al 0.36 -1.58 -2.87", "H -1.73 1.86 -1.04", "H 1.19 2.63 -1.07", "Al -1.50 0.54 -3.21", "H -0.40 -2.87 -1.07", "H 2.02 -1.96 -1.06", "O -1.69 1.99 -1.99", "O -1.03 -1.06 -4.06", "O 1.46 -0.59 -4.07", "H 3.05 0.25 -1.07", "O -2.61 -0.42 -1.99", "O 1.88 -2.01 -2.01", "O 2.78 0.46 -1.97", "O -0.28 1.66 -4.08", "O -0.77 -2.63 -1.93", "O 0.99 2.65 -2.00", "Al -0.56 3.14 -2.81", "Al 3.07 -1.04 -3.15", "Al 1.25 1.05 -4.94"]}, "run_times": ["the ground state of a slab in VASP, in PBEsol and then r²SCAN and then HSE06, with its answer to a field (158 atoms): 1,496 s on 16 vCPUs (AMD EPYC).", "a core hole of a slab in VASP, in PBEsol and then r²SCAN and then HSE06, 3 runs (158 atoms): 694 to 1,032 s each on 16 vCPUs (AMD EPYC)."]}